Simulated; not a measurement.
{"formula": "Si2Se", "space_group": "Cmcm", "property": "point defect", "of": {"defect": "As on Se's site"}, "method": {"name": "r²SCAN+rVV10 supercell at one k-point, searched from several starting structures in PBEsol, corrected for its size, and set against HSE06's band edges", "program": "VASP 6.6.1, with our DFT code for the band edges and the permittivity, and pydefect 0.10.1 for the correction", "known_error": "Twenty-four acceptors' levels were 0.26 eV from measured ones on average, and mostly too deep; formation energies were 0.5 eV off for Schottky and Frenkel pairs, nearly all in halides, and a like calculation of neutral oxygen vacancies was 0.8 eV off; those tests had no host whose gap r²SCAN closes."}, "notes": ["Charges from +1 to −1 were calculated, in a supercell of 54 atoms whose images lie 10.8 Å apart. There, at one mean-value k-point, away from Γ, VASP relaxed nine defect structures with PBEsol, and then, with r²SCAN+rVV10, the best at each charge that the defect held. A relaxation stops, often at its first step in the second functional, once it is predicted to gain under 4 meV more in the first or 8 meV in the second, and that gain is counted. One that runs out of steps may have up to 50 meV left. The size correction (after Kumagai and Oba) uses a static permittivity of 7.0 to 10.6 by axis, from our DFT code's perturbation theory with r²SCAN. That functional gives this crystal a direct gap of only 0.07 eV, so the permittivity is a rough one, from a coarse k-mesh that avoids the points of high symmetry."], "caution": "Some of these results are doubtful; see the notes after them.", "structure": {"cell": {"a": 3.909, "b": 19.45, "c": 3.606}, "sites": [["Si", "4c", 0, 0.0371, 0.25], ["Si", "4c", 0, 0.6048, 0.25], ["Se", "4c", 0, 0.3201, 0.25]], "relaxed_in": "r²SCAN+rVV10", "starting_structure": "a calculated one from the Alexandria database"}, "values": {"host_band_gap_eV": 0.5, "stable_charges": [0, -1], "transition_levels": [{"charges": "0/-1", "above_valence_band_eV": 0.39, "below_conduction_band_eV": 0.11}], "formation_energy_with_fermi_level_at_valence_band_top_eV": {"+1": 1.27, "0": 0.76, "-1": 1.14}, "formation_energy_with_fermi_level_in_mid_gap_eV": 0.76, "growth_for_these_energies": {"favours_the_defect": "most", "chemical_potentials_from_elements_at_0_K_eV": {"As": -0.23, "Se": -0.76}, "in_equilibrium_with": ["the phases into which the crystal would decompose, in its place", "elemental Si", "solid SiSe₂ (structure by analogy)", "solid SiAs (structure by analogy)"]}, "unpaired_electrons": {"0": 1, "-1": 0}}, "ground_state": {"method": "r²SCAN+rVV10", "program": "our DFT code", "energy_above_hull_meV_per_atom": 53, "magnetic_order": "none"}, "notes_on_the_results": {"notes": ["Aligned by the mean electrostatic potential, HSE06's valence-band top lies 0.28 eV below r²SCAN+rVV10's, and its conduction-band bottom 0.18 eV above r²SCAN+rVV10's, whose gap is 0.04 eV with the supercell's settings. Since its bands meet or nearly do, r²SCAN+rVV10's edges needn't be the same states as HSE06's, so whatever rests on them is rough. Unless it is said below, a deep level stays put while those edges move, so its depth changes by that edge's shift.", "At a charge of −1, it has 2 Si at 2.31 Å, where Se had 2 Si at 2.32 Å. At a charge of 0, with one unpaired electron and 65% of the atoms' spin on one As, it has 2 Si at 2.37 Å, where Se had 2 Si at 2.32 Å.", "At a charge of +1 it or the atoms near it can rearrange, but the best such structure that was found misses being stable by 0.51 eV where it comes nearest: it has 2 Si at 2.44 Å and 1 Se at 2.60 Å, where Se had 2 Si at 2.32 Å, and lies 0.6 Å off the site.", "These energies put the crystal 53 meV per atom above its competing phases of other formulas, so it is taken as level with them, which narrows the chemical potentials' range or fixes them.", "No growth is in equilibrium with so unstable a crystal. Its own atoms' chemical potentials are on average 0.05 eV higher than those that are used, and one element's may be many times that, which would shift the formation energies, but not the levels.", "The level (0/−1) lies inside r²SCAN's own conduction band, and would leave the gap if it moved with that edge to HSE06's. The level (0/−1) lies so near the conduction-band bottom that the charge −1 may not be stable. Only the nearest neighbours are listed, so longer bonds may be left out.", "The remaining notes are on the crystal's structure and ground state.", "The ground state's bands, in r²SCAN+rVV10, touch or overlap only slightly, and that functional can close a real gap."]}, "run_times": {"this_property": ["Our DFT code, r²SCAN single point, 2 runs (6 atoms): 5 s (80 k-points) and 9 s (640 k-points) on 4 vCPUs (AMD EPYC).", "Our DFT code, r²SCAN single point with band energies (6 atoms, 320 k-points, bands at 288 k-points): 5 s on 16 vCPUs (AMD EPYC).", "Our DFT code, r²SCAN single point with band energies (6 atoms, 320 k-points, bands at 4 k-points): 6 s on 4 vCPUs (AMD EPYC).", "Our DFT code, HSE06 single point with band energies, 2 runs (6 atoms, 100 k-points): 16 s (bands at 1 k-point) and 37 s (bands at 4 k-points) on 16 vCPUs (AMD EPYC).", "Our DFT code, r²SCAN single point with band energies (6 atoms, 160 k-points, bands at 4 k-points): 11 s on 4 vCPUs (Intel Xeon Platinum 8124M).", "Our DFT code, r²SCAN DFPT permittivity and Born charges with their ground state (6 atoms, 60 k-points): 2.5 min on 4 vCPUs (Intel Xeon 6975P-C).", "Our DFT code, r²SCAN DFPT Γ-point phonons with their ground state (6 atoms, 60 k-points): 5.3 min on 4 vCPUs (Intel Xeon Platinum 8488C).", "pydefect, finite-size charge corrections, 8 runs: 2 to 3 s each on 4 vCPUs (AMD EPYC), summing to 22 s.", "Its runs, timed or not, include those on the perfect crystal, and any on an element, but not those behind its hull of competing phases."]}}